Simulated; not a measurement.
{"formula": "AgZn3Al4", "space_group": "C2/m", "property": "plasma frequency and Fermi velocity", "method": {"name": "r²SCAN", "program": "The DFT code and BoltzTraP2 26.3.1", "known_error": "In our tests on 28 metals, its plasma frequencies missed the measured ones by 13% in the median and were mostly too high, most of all in the magnets Fe and FeSn, at 1.7 and 2.6 times the measured."}, "notes": ["BoltzTraP2 interpolated the bands from 12844 irreducible k-points. The sums over the Fermi surface are at 300 K, without spin–orbit coupling. The plasma frequency is Drude's, unscreened. All electrons are taken to have one mean free path λ, which isn't calculated. Correlations that make electrons heavier are left out."], "values": {"plasma_frequency_eV": 8.36, "rms_fermi_velocity_1e5_m_per_s": 11.1, "resistivity_times_mean_free_path_1e-16_ohm_m2": 8.34, "lowest_plasma_frequency_eV": 7.67, "highest_plasma_frequency_eV": 9.1, "resistivity_times_mean_free_path_along_best_axis_1e-16_ohm_m2": 7.36, "resistivity_times_mean_free_path_along_worst_axis_1e-16_ohm_m2": 9.6}, "structure": {"cell": {"a": 19.309, "b": 2.826, "c": 4.729, "beta": 105.41}, "sites": [["Ag", "2a", 0, 0, 0], ["Zn", "2d", 0, 0.5, 0.5], ["Zn", "4i", 0.3748, 0, 0.0465], ["Al", "4i", 0.1243, 0, 0.4594], ["Al", "4i", 0.2481, 0, 0.2485]], "relaxed_in": "r²SCAN", "starting_structure": "a calculated one from the Alexandria database"}, "ground_state": {"method": "r²SCAN", "program": "dft", "energy_above_hull_meV_per_atom": 56, "magnetic_order": "none"}, "notes_on_the_results": {"notes": ["The plasma frequency is 9.10 eV at 7° from the normal to the bc plane, 8.26 along b and 7.67 at 7° from c, with a root mean square of 8.36. On their own k-mesh, these sums have 0.34 states per eV and atom at the Fermi level.", "The resistivity times λ is 7.36 × 10⁻¹⁶ Ω m² at 7° from the normal to the bc plane, 8.36 along b and 9.60 at 7° from c, with a harmonic mean of 8.34."]}, "run_times": {"this_property": ["r²SCAN single point with band energies, 15 runs (8 atoms, 405 k-points): from 7 s (bands at 180 k-points) to 23 s (bands at 2,141 k-points) on 16 vCPUs (AMD EPYC), summing to 3.8 min.", "BoltzTraP2, band interpolation and Boltzmann transport, 3 runs (8 atoms, 6 bands): from 12 s (180 irreducible k-points) to 15 s (1,241 irreducible k-points) on 4 vCPUs (Intel Xeon), summing to 39 s.", "BoltzTraP2, band interpolation and Boltzmann transport, 2 runs (8 atoms, 6 bands): 39 s (3,852 irreducible k-points) and 7.7 min (12,844 irreducible k-points) on 32 vCPUs (Intel Xeon).", "Together these used 5.5 vCPU-hours."]}}